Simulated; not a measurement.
{"formula": "AgAlO2", "space_group": "P6_3/mmc", "property": "point defect", "of": {"defect": "Si on Al's site"}, "method": {"name": "DD-RSH-CAM supercell at one k-point, with the atoms held where r²SCAN left them after a search in PBEsol, and corrected for its size", "program": "VASP 6.6.1, with our DFT code for the band gap and the permittivities, and pydefect 0.10.1 for the correction", "known_error": "Seventeen donors' levels were 0.19 eV from measured ones on average, but the six deeper than 0.1 eV were 0.4 off and the worst 1.7."}, "notes": ["Charges from +1 to −1 were calculated, in a supercell of 96 atoms whose images lie 10.0 Å apart. There, at one mean-value k-point, away from Γ, VASP relaxed seven defect structures with PBEsol, and then, with r²SCAN, the best at each charge that the defect held. A relaxation stops, often at its first step in the second functional, once it is predicted to gain under 4 meV more in the first or 8 meV in the second, and that gain is counted. One that runs out of steps may have up to 50 meV left. The size correction (after Kumagai and Oba) uses a static permittivity of 8.1 to 11.0 by axis.", "Only the nearest neighbours are listed, so longer bonds may be left out.", "The remaining notes are on the crystal's structure and ground state.", "r²SCAN puts Cu's and Ag's filled d levels too high, so such a compound's gap is typically 0.8 to 1.5 eV too narrow, and can close."], "caution": "Some of these results are doubtful; see the notes after them.", "structure": {"cell": {"a": 2.88, "c": 12.26}, "sites": [["Ag", "2c", "1/3", "2/3", 0.25], ["Al", "2a", 0, 0, 0], ["O", "4f", "1/3", "2/3", 0.0779]], "relaxed_in": "r²SCAN", "starting_structure": "a measured one from the Crystallography Open Database"}, "values": {"host_band_gap_eV": 3.53, "stable_charges": [1, 0], "further_charges_may_be_stable": true, "transition_levels": [{"charges": "+1/0", "above_valence_band_eV": 3.46, "below_conduction_band_eV": 0.07, "kind": "shallow donor"}]}, "ground_state": {"method": "r²SCAN", "program": "our DFT code", "energy_above_hull_meV_per_atom": 0, "magnetic_order": "none"}, "notes_on_the_results": {"notes": ["VASP then ran DD-RSH-CAM on two of the defect's structures and on the perfect cell, with the atoms held. Those are the states that were stable in r²SCAN or might become so, and the hybrid hasn't tested any other charge. The valence-band top is the perfect cell's highest level, moved by r²SCAN's step from its k-point to the true top, and the gap of 3.5 eV is DD-RSH-CAM's by our DFT code. DD-RSH-CAM's share of exact exchange falls from 100% at short range to 19% at long range, which is the inverse of the crystal's electronic permittivity, and is half way between at 0.3 Å.", "As the Fermi level rises through the gap, the defect's charge goes from +1 to 0. (+1/0) is shallow: no deeper state of its electron was found, and a hydrogen-like model with a calculated band mass of 0.52 free-electron masses binds it by roughly 0.072 eV. No negative state was found to be stable in the gap.", "Counting from the valence-band top, the study from r²SCAN's energies, in HSE06's gap of 2.8 eV, has (+1/0) shallow, about 0.072 eV from the conduction-band bottom by a hydrogen-like model.", "At a charge of +1, it has 6 O at 1.82 Å, where Al had 6 O at 1.92 Å.", "In DD-RSH-CAM some of the charge is in a band at a charge of 0, so that state is left out.", "At a charge of −1 the extra electrons spread widely from each of the search's usual starting structures that settled in PBEsol, whose conduction band lies too low. So three distorted starting structures were relaxed again at a k-point where that band lies 0.59 eV higher. None gave a settled structure with those electrons localised in the gap. A DX centre isn't ruled out.", "These further numbers aren't settled. A state at a charge of 0 isn't counted, since some of the charge is in a band. If it is counted, then by DD-RSH-CAM's own states, at +1 and 0, (+1/0) lies 0.20 eV below the conduction-band bottom. The energy of so spread an electron depends on the cell. At its one k-point, the perfect crystal's lowest empty level lies 0.46 eV above the conduction-band bottom, and the electron gains up to 0.33 eV by exchange with itself.", "A shallow level's depth isn't the hybrid's own, since the model takes its mass and permittivity from the study in r²SCAN. In our tests on nine oxides of Zn, Cd or main-group metals, DD-RSH-CAM's gap was always wider than the measured one, by 0.7 eV on average. So this gap may be too wide, and levels may lie nearer one edge or both than is given."]}, "run_times": {"this_property": ["Our DFT code, r²SCAN DFPT permittivity and Born charges with their ground state (8 atoms, 300 k-points, further k-points of its own for the field's response): 9 s on 16 vCPUs (AMD EPYC).", "Our DFT code, RPA@r²SCAN dielectric matrix at one q-point with its ground state (8 atoms, 9 k-points, 790 empty bands, 150 eV screening cutoff): 6 s on 4 vCPUs (AMD EPYC).", "Our DFT code, DD-RSH-CAM single point (8 atoms, 128 k-points): 12 s on 16 vCPUs (AMD EPYC).", "Our DFT code, DD-RSH-CAM's screened stand-in single point with band energies (8 atoms, 128 k-points, bands at 2 k-points): 24 s on 16 vCPUs (AMD EPYC).", "Our DFT code, r²SCAN single point (8 atoms, 128 k-points): 5 s on 4 vCPUs (AMD EPYC).", "Our DFT code, HSE06 single point with band energies (8 atoms, 128 k-points, bands at 2 k-points): 14 s on 16 vCPUs (AMD EPYC).", "Our DFT code, r²SCAN single point with band energies (8 atoms, 300 k-points, bands at 4 k-points): 5 s on 4 vCPUs (AMD EPYC).", "Our DFT code, r²SCAN DFPT Γ-point phonons, permittivity and Born charges with their ground state (8 atoms, 300 k-points, further k-points of its own for the field's response): 13 s on 16 vCPUs (AMD EPYC).", "pydefect, finite-size charge corrections, 7 runs: 2 to 3 s each on 4 vCPUs, summing to 16 s.", "Its runs, timed or not, include those on the perfect crystal, and the semilocal search for the defect's structures."]}}